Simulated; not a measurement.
{"series": "Hf0.5Zr0.5O2 with 2 Sn on cation sites, in a cell of 32 formula units, as a (001) film", "what_changes": "the strain", "about": "These values are gathered from the members' own records, and the series may have further members that aren't given here. A pair of members is compared in the methods that have both. The methods disagree on it if two put it in opposite orders, each by more than any stated margin, and it's otherwise too close to tell if one is within that margin. Signs are counted likewise. A percentage is null where the mean size is within the margin. Agreement between methods doesn't show that they're right.", "quantities": [{"quantity": "the monoclinic (P2₁/c) phase's energy over that of the polar phase in the film's named orientation, in meV per formula unit", "methods_and_checks": ["DFT, from structures that the learned potential PET-MAD proposed. Each semilocal functional has its own relaxations, and any other method is a single point on those of r²SCAN+rVV10. A film is a bulk cell, strained from its own composition's stress-free polar phase. This phase takes its lowest orientation on that plane in r²SCAN+rVV10, while the polar one that it's set against isn't turned. The other methods mostly keep that orientation, which needn't be their lowest. The nearest checks against measurements follow, for r²SCAN+rVV10. The tetragonal phase's energy over the monoclinic's at 0 K, against the heats of that change in hot HfO2 and ZrO2: 28% too high on 2 values (mark 30%); the change is 98% off. This missed our marks. Whether the dopants with which one lab found a high remanent polarisation (Y, La, Sr, Ba, Nd, Sm and Er) favour polar over monoclinic HfO2, at 6.25%, more than those with a low one (Al, Ga, In, Mg, Co and Ni): 42 of 42 pairs go the right way. This met our marks. The order within either group wasn't tested. Which way HfO2's phases move with more Y, Sr, Ba, Mg or Ce, against experiment: 5 of 6 go the right way. This met our marks. The wrong one is Mg's."], "members": [{"member": "-2%", "r²SCAN+rVV10": -28.0, "r²SCAN": -43.5, "PBEsol": -43.1, "LDA": -30.7, "HSE06": -51.0}, {"member": "0%", "r²SCAN+rVV10": -28.7, "r²SCAN": -41.2, "PBEsol": -44.5, "LDA": -34.0, "HSE06": -49.3}, {"member": "2%", "r²SCAN+rVV10": -64.1, "r²SCAN": -79.5, "PBEsol": -80.1, "LDA": -70.4, "HSE06": -88.2}], "agreement": {"margin": 2.0, "all methods": {"on_each_member's_sign": {"agree": 3, "disagree": 0}, "on_each_pair's_order": {"agree": 2, "disagree": 1}}, "r²SCAN against r²SCAN+rVV10": {"on_each_member's_sign": {"agree": 3, "disagree": 0}, "on_each_pair's_order": {"agree": 2, "disagree": 0, "too_close_to_tell": 1}, "mean_difference": -14.5, "mean_absolute_difference_as_percent_of_the_mean_size": 35.9, "mean_absolute_difference_in_changes_between_members_as_percent_of_their_mean_size": 8.3}, "PBEsol against r²SCAN+rVV10": {"on_each_member's_sign": {"agree": 3, "disagree": 0}, "on_each_pair's_order": {"agree": 2, "disagree": 0, "too_close_to_tell": 1}, "mean_difference": -15.6, "mean_absolute_difference_as_percent_of_the_mean_size": 38.8, "mean_absolute_difference_in_changes_between_members_as_percent_of_their_mean_size": 2.5}, "LDA against r²SCAN+rVV10": {"on_each_member's_sign": {"agree": 3, "disagree": 0}, "on_each_pair's_order": {"agree": 2, "disagree": 0, "too_close_to_tell": 1}, "mean_difference": -4.77, "mean_absolute_difference_as_percent_of_the_mean_size": 11.8, "mean_absolute_difference_in_changes_between_members_as_percent_of_their_mean_size": 10.0}, "HSE06 against r²SCAN+rVV10": {"on_each_member's_sign": {"agree": 3, "disagree": 0}, "on_each_pair's_order": {"agree": 2, "disagree": 0, "too_close_to_tell": 1}, "mean_difference": -22.6, "mean_absolute_difference_as_percent_of_the_mean_size": 56.0, "mean_absolute_difference_in_changes_between_members_as_percent_of_their_mean_size": 9.7}}}, {"quantity": "the tetragonal (P4₂/nmc) phase's energy over that of the polar phase in the film's named orientation, in meV per formula unit", "methods_and_checks": ["DFT, from structures that the learned potential PET-MAD proposed. Each semilocal functional has its own relaxations, and any other method is a single point on those of r²SCAN+rVV10. A film is a bulk cell, strained from its own composition's stress-free polar phase. This phase takes its lowest orientation on that plane in r²SCAN+rVV10, while the polar one that it's set against isn't turned. The other methods mostly keep that orientation, which needn't be their lowest. The nearest checks against measurements follow, for r²SCAN+rVV10. The tetragonal phase's energy over the monoclinic's at 0 K, against the heats of that change in hot HfO2 and ZrO2: 28% too high on 2 values (mark 30%); the change is 98% off. This missed our marks. Whether the dopants with which one lab found a high remanent polarisation (Y, La, Sr, Ba, Nd, Sm and Er) favour polar over monoclinic HfO2, at 6.25%, more than those with a low one (Al, Ga, In, Mg, Co and Ni): 42 of 42 pairs go the right way. This met our marks. The order within either group wasn't tested. Which way HfO2's phases move with more Y, Sr, Ba, Mg or Ce, against experiment: 5 of 6 go the right way. This met our marks. The wrong one is Mg's."], "members": [{"member": "-2%", "note": "Its own record lists a doubt. Of the Hf and Zr that could have eight bonds in the tetragonal cell, fewer keep them in r²SCAN (40%) and PBEsol (47%) than in r²SCAN+rVV10 (77%). So that cell has distorted there, and part of the difference between the functionals is one of structure.", "r²SCAN+rVV10": 43.9, "PBEsol": 39.9, "LDA": 29.4, "HSE06": 36.2}, {"member": "0%", "r²SCAN+rVV10": 53.2, "r²SCAN": 52.2, "PBEsol": 50.4, "LDA": 44.3, "HSE06": 49.9}, {"member": "2%", "note": "No value, as the tetragonal phase relaxed to a structure nearer to the monoclinic phase."}]}, {"quantity": "the best-oriented polar phase's energy over that of the polar phase in the film's named orientation, in meV per formula unit", "methods_and_checks": ["DFT, from structures that the learned potential PET-MAD proposed. Each semilocal functional has its own relaxations, and any other method is a single point on those of r²SCAN+rVV10. A film is a bulk cell, strained from its own composition's stress-free polar phase. This phase takes its lowest orientation on that plane in r²SCAN+rVV10, while the polar one that it's set against isn't turned. The other methods mostly keep that orientation, which needn't be their lowest. The nearest checks against measurements follow, for r²SCAN+rVV10. The tetragonal phase's energy over the monoclinic's at 0 K, against the heats of that change in hot HfO2 and ZrO2: 28% too high on 2 values (mark 30%); the change is 98% off. This missed our marks. Whether the dopants with which one lab found a high remanent polarisation (Y, La, Sr, Ba, Nd, Sm and Er) favour polar over monoclinic HfO2, at 6.25%, more than those with a low one (Al, Ga, In, Mg, Co and Ni): 42 of 42 pairs go the right way. This met our marks. The order within either group wasn't tested. Which way HfO2's phases move with more Y, Sr, Ba, Mg or Ce, against experiment: 5 of 6 go the right way. This met our marks. The wrong one is Mg's."], "members": [{"member": "-2%", "r²SCAN+rVV10": -21.9, "r²SCAN": -19.3, "PBEsol": -21.2, "LDA": -23.3, "HSE06": -26.5}, {"member": "0%", "r²SCAN+rVV10": 0.0, "r²SCAN": 0.0, "PBEsol": 0.0, "LDA": 0.0, "HSE06": 0.0}, {"member": "2%", "r²SCAN+rVV10": -13.3, "r²SCAN": -13.5, "PBEsol": -12.0, "LDA": -11.7, "HSE06": -12.7}], "agreement": {"margin": 2.0, "all methods": {"on_each_member's_sign": {"agree": 2, "disagree": 0, "too_close_to_tell": 1}, "on_each_pair's_order": {"agree": 3, "disagree": 0}}, "r²SCAN against r²SCAN+rVV10": {"on_each_member's_sign": {"agree": 2, "disagree": 0, "too_close_to_tell": 1}, "on_each_pair's_order": {"agree": 3, "disagree": 0}, "mean_difference": 0.8, "mean_absolute_difference_as_percent_of_the_mean_size": 8.0, "mean_absolute_difference_in_changes_between_members_as_percent_of_their_mean_size": 12.8}, "PBEsol against r²SCAN+rVV10": {"on_each_member's_sign": {"agree": 2, "disagree": 0, "too_close_to_tell": 1}, "on_each_pair's_order": {"agree": 3, "disagree": 0}, "mean_difference": 0.667, "mean_absolute_difference_as_percent_of_the_mean_size": 5.7, "mean_absolute_difference_in_changes_between_members_as_percent_of_their_mean_size": 5.9}, "LDA against r²SCAN+rVV10": {"on_each_member's_sign": {"agree": 2, "disagree": 0, "too_close_to_tell": 1}, "on_each_pair's_order": {"agree": 3, "disagree": 0}, "mean_difference": 0.0667, "mean_absolute_difference_as_percent_of_the_mean_size": 8.5, "mean_absolute_difference_in_changes_between_members_as_percent_of_their_mean_size": 13.7}, "HSE06 against r²SCAN+rVV10": {"on_each_member's_sign": {"agree": 2, "disagree": 0, "too_close_to_tell": 1}, "on_each_pair's_order": {"agree": 3, "disagree": 0}, "mean_difference": -1.33, "mean_absolute_difference_as_percent_of_the_mean_size": 14.8, "mean_absolute_difference_in_changes_between_members_as_percent_of_their_mean_size": 23.7}}}, {"quantity": "the polar phase's gap, in eV", "methods_and_checks": ["DFT, from structures that the learned potential PET-MAD proposed. Each semilocal functional has its own relaxations, and any other method is a single point on those of r²SCAN+rVV10. A film is a bulk cell, strained from its own composition's stress-free polar phase. The gap counts a defect's level. The nearest checks against measurements follow. The HSE06 gap, against a film of Hf0.5Zr0.5O2: 6% too high on 1 value (mark 10%). This met our marks."], "members": [{"member": "-2%", "r²SCAN+rVV10": 4.42, "r²SCAN": 4.39, "PBEsol": 3.75, "LDA": 3.8, "HSE06": 5.54}, {"member": "0%", "r²SCAN+rVV10": 4.31, "r²SCAN": 4.3, "PBEsol": 3.65, "LDA": 3.7, "HSE06": 5.42}, {"member": "2%", "r²SCAN+rVV10": 4.31, "r²SCAN": 4.36, "PBEsol": 3.62, "LDA": 3.62, "HSE06": 5.42}], "agreement": {"margin": 0.03, "all methods": {"on_each_member's_sign": {"agree": 3, "disagree": 0}, "on_each_pair's_order": {"agree": 1, "disagree": 1, "too_close_to_tell": 1}}, "r²SCAN against r²SCAN+rVV10": {"on_each_member's_sign": {"agree": 3, "disagree": 0}, "on_each_pair's_order": {"agree": 1, "disagree": 0, "too_close_to_tell": 2}, "mean_difference": 0.00333, "mean_absolute_difference_as_percent_of_the_mean_size": 0.7, "mean_absolute_difference_in_changes_between_members_as_percent_of_their_mean_size": 72.7}, "PBEsol against r²SCAN+rVV10": {"on_each_member's_sign": {"agree": 3, "disagree": 0}, "on_each_pair's_order": {"agree": 2, "disagree": 0, "too_close_to_tell": 1}, "mean_difference": -0.673, "mean_absolute_difference_as_percent_of_the_mean_size": 15.5, "mean_absolute_difference_in_changes_between_members_as_percent_of_their_mean_size": 27.3}, "LDA against r²SCAN+rVV10": {"on_each_member's_sign": {"agree": 3, "disagree": 0}, "on_each_pair's_order": {"agree": 2, "disagree": 0, "too_close_to_tell": 1}, "mean_difference": -0.64, "mean_absolute_difference_as_percent_of_the_mean_size": 14.7, "mean_absolute_difference_in_changes_between_members_as_percent_of_their_mean_size": 72.7}, "HSE06 against r²SCAN+rVV10": {"on_each_member's_sign": {"agree": 3, "disagree": 0}, "on_each_pair's_order": {"agree": 2, "disagree": 0, "too_close_to_tell": 1}, "mean_difference": 1.11, "mean_absolute_difference_as_percent_of_the_mean_size": 25.6, "mean_absolute_difference_in_changes_between_members_as_percent_of_their_mean_size": 9.1}}}, {"quantity": "the barrier to uniform reversal by the tetragonal structure, in meV per formula unit", "methods_and_checks": ["DFT, from structures that the learned potential PET-MAD proposed. Each semilocal functional has its own relaxations, and any other method is a single point on those of r²SCAN+rVV10. A film is a bulk cell, strained from its own composition's stress-free polar phase. A barrier is its top over the starting state, so it leaves out the larger climb from any lower structure on the way. Barriers have no measured values. The nearest checks against measurements follow, for r²SCAN+rVV10. The steepest slope of a uniform reversal's energy against its polarisation, on the route where it's least, against the coercive fields along c of (111) HfO2 films with Ce, Y or Zr: 7.7 times as large on 5 values (mark 50%). This missed our marks. Films switch by nuclei and moving walls."], "members": [{"member": "-2%", "r²SCAN+rVV10": 67.5, "r²SCAN": 67.6, "PBEsol": 60.2, "LDA": 56.8, "HSE06": 60.1}, {"member": "0%", "r²SCAN+rVV10": 60.7, "r²SCAN": 59.2, "PBEsol": 56.9, "LDA": 57.8, "HSE06": 55.7}, {"member": "2%", "note": "Its own record lists a doubt. In r²SCAN+rVV10 the band by the tetragonal structure passes through a structure 56 meV per formula unit below both polar states. The barrier that is given counts from the start, and the climb out of that structure is larger. In r²SCAN the band by the tetragonal structure falls into another phase, and has its top between two forms of that, so its top (41.1 meV per formula unit) isn't counted as this route's barrier. In PBEsol the band by the tetragonal structure falls into another phase, and has its top between two forms of that, so its top (42.7 meV per formula unit) isn't counted as this route's barrier.", "r²SCAN+rVV10": 52.7, "LDA": 53.2, "HSE06": 51.8}], "agreement": {"margin": 2.0, "all methods": {"on_each_member's_sign": {"agree": 3, "disagree": 0}, "on_each_pair's_order": {"agree": 2, "disagree": 0, "too_close_to_tell": 1}}, "LDA against r²SCAN+rVV10": {"on_each_member's_sign": {"agree": 3, "disagree": 0}, "on_each_pair's_order": {"agree": 2, "disagree": 0, "too_close_to_tell": 1}, "mean_difference": -4.37, "mean_absolute_difference_as_percent_of_the_mean_size": 7.8, "mean_absolute_difference_in_changes_between_members_as_percent_of_their_mean_size": 75.7}, "HSE06 against r²SCAN+rVV10": {"on_each_member's_sign": {"agree": 3, "disagree": 0}, "on_each_pair's_order": {"agree": 3, "disagree": 0}, "mean_difference": -4.43, "mean_absolute_difference_as_percent_of_the_mean_size": 7.4, "mean_absolute_difference_in_changes_between_members_as_percent_of_their_mean_size": 43.9}, "r²SCAN against r²SCAN+rVV10": {"on_each_member's_sign": {"agree": 2, "disagree": 0}, "on_each_pair's_order": {"agree": 1, "disagree": 0}, "mean_difference": -0.7, "mean_absolute_difference_as_percent_of_the_mean_size": 1.2, "mean_absolute_difference_in_changes_between_members_as_percent_of_their_mean_size": 23.5}, "PBEsol against r²SCAN+rVV10": {"on_each_member's_sign": {"agree": 2, "disagree": 0}, "on_each_pair's_order": {"agree": 1, "disagree": 0}, "mean_difference": -5.55, "mean_absolute_difference_as_percent_of_the_mean_size": 8.7, "mean_absolute_difference_in_changes_between_members_as_percent_of_their_mean_size": 51.5}}}, {"quantity": "the barrier to uniform reversal across the cation planes, in meV per formula unit", "methods_and_checks": ["DFT, from structures that the learned potential PET-MAD proposed. Each semilocal functional has its own relaxations, and any other method is a single point on those of r²SCAN+rVV10. A film is a bulk cell, strained from its own composition's stress-free polar phase. A barrier is its top over the starting state, so it leaves out the larger climb from any lower structure on the way. Barriers have no measured values. The nearest checks against measurements follow, for r²SCAN+rVV10. The steepest slope of a uniform reversal's energy against its polarisation, on the route where it's least, against the coercive fields along c of (111) HfO2 films with Ce, Y or Zr: 7.7 times as large on 5 values (mark 50%). This missed our marks. Films switch by nuclei and moving walls."], "members": [{"member": "-2%", "note": "Its own record lists a doubt. In PBEsol the band across the cation planes settled on another way than in r²SCAN+rVV10, so its top (130.4 meV per formula unit) isn't counted as this route's barrier. In LDA the band across the cation planes settled on another way than in r²SCAN+rVV10, so its top (128.8 meV per formula unit) isn't counted as this route's barrier.", "r²SCAN+rVV10": 140.7, "r²SCAN": 149.9, "HSE06": 166.2}, {"member": "0%", "r²SCAN+rVV10": 149.9, "r²SCAN": 164.6, "PBEsol": 153.4, "LDA": 148.8, "HSE06": 182.8}, {"member": "2%", "r²SCAN+rVV10": 159.5, "r²SCAN": 183.0, "PBEsol": 160.3, "LDA": 145.2, "HSE06": 202.8}], "agreement": {"margin": 2.0, "all methods": {"on_each_member's_sign": {"agree": 3, "disagree": 0}, "on_each_pair's_order": {"agree": 2, "disagree": 1}}, "r²SCAN against r²SCAN+rVV10": {"on_each_member's_sign": {"agree": 3, "disagree": 0}, "on_each_pair's_order": {"agree": 3, "disagree": 0}, "mean_difference": 15.8, "mean_absolute_difference_as_percent_of_the_mean_size": 10.5, "mean_absolute_difference_in_changes_between_members_as_percent_of_their_mean_size": 76.1}, "HSE06 against r²SCAN+rVV10": {"on_each_member's_sign": {"agree": 3, "disagree": 0}, "on_each_pair's_order": {"agree": 3, "disagree": 0}, "mean_difference": 33.9, "mean_absolute_difference_as_percent_of_the_mean_size": 22.6, "mean_absolute_difference_in_changes_between_members_as_percent_of_their_mean_size": 94.7}, "PBEsol against r²SCAN+rVV10": {"on_each_member's_sign": {"agree": 2, "disagree": 0}, "on_each_pair's_order": {"agree": 1, "disagree": 0}, "mean_difference": 2.15, "mean_absolute_difference_as_percent_of_the_mean_size": 1.4, "mean_absolute_difference_in_changes_between_members_as_percent_of_their_mean_size": 28.1}, "LDA against r²SCAN+rVV10": {"on_each_member's_sign": {"agree": 2, "disagree": 0}, "on_each_pair's_order": {"agree": 0, "disagree": 1}, "mean_difference": -7.7, "mean_absolute_difference_as_percent_of_the_mean_size": 5.0, "mean_absolute_difference_in_changes_between_members_as_percent_of_their_mean_size": 137.5}}}, {"quantity": "the barrier on the lowest free path found, in meV per formula unit", "methods_and_checks": ["DFT, from structures that the learned potential PET-MAD proposed. Each semilocal functional has its own relaxations, and any other method is a single point on those of r²SCAN+rVV10. A film is a bulk cell, strained from its own composition's stress-free polar phase. A barrier is its top over the starting state, so it leaves out the larger climb from any lower structure on the way. On a free path the rows of atoms needn't reverse in step, so its barrier depends on the cell's size. The main method is r²SCAN+rVV10. The other methods have only the saddle that is highest in the main one. Barriers have no measured values. The nearest checks against measurements follow, for r²SCAN+rVV10. The steepest slope of a uniform reversal's energy against its polarisation, on the route where it's least, against the coercive fields along c of (111) HfO2 films with Ce, Y or Zr: 7.7 times as large on 5 values (mark 50%). This missed our marks. Films switch by nuclei and moving walls."], "members": [{"member": "-2%", "note": "Its own record lists a doubt. In PET-MAD the free path passes through a structure 44 meV per formula unit below both polar states. The barrier that is given counts from the start, and the climb out of that structure is larger.", "r²SCAN+rVV10": 31.2, "r²SCAN": 31.6, "PBEsol": 29.0, "LDA": 32.4, "HSE06": 34.2}, {"member": "0%", "r²SCAN+rVV10": 36.5, "r²SCAN": 38.1, "PBEsol": 33.4, "LDA": 35.2, "HSE06": 40.9}, {"member": "2%", "note": "Its rows are in step at its top. Its own record lists a doubt. In PET-MAD the free path passes through a structure 68 meV per formula unit below both polar states. The barrier that is given counts from the start, and the climb out of that structure is larger. On the free path HSE06 has only a point at the r²SCAN+rVV10 top, and is much lower there. Its own top may lie elsewhere on that path and be higher.", "r²SCAN+rVV10": 10.8, "r²SCAN": 4.6, "PBEsol": 9.5, "LDA": 17.6, "HSE06": 1.8}], "agreement": {"margin": 2.0, "all methods": {"on_each_member's_sign": {"agree": 2, "disagree": 0, "too_close_to_tell": 1}, "on_each_pair's_order": {"agree": 3, "disagree": 0}}, "r²SCAN against r²SCAN+rVV10": {"on_each_member's_sign": {"agree": 3, "disagree": 0}, "on_each_pair's_order": {"agree": 3, "disagree": 0}, "mean_difference": -1.4, "mean_absolute_difference_as_percent_of_the_mean_size": 10.4, "mean_absolute_difference_in_changes_between_members_as_percent_of_their_mean_size": 30.4}, "PBEsol against r²SCAN+rVV10": {"on_each_member's_sign": {"agree": 3, "disagree": 0}, "on_each_pair's_order": {"agree": 3, "disagree": 0}, "mean_difference": -2.2, "mean_absolute_difference_as_percent_of_the_mean_size": 8.4, "mean_absolute_difference_in_changes_between_members_as_percent_of_their_mean_size": 7.0}, "LDA against r²SCAN+rVV10": {"on_each_member's_sign": {"agree": 3, "disagree": 0}, "on_each_pair's_order": {"agree": 3, "disagree": 0}, "mean_difference": 2.23, "mean_absolute_difference_as_percent_of_the_mean_size": 11.8, "mean_absolute_difference_in_changes_between_members_as_percent_of_their_mean_size": 31.5}, "HSE06 against r²SCAN+rVV10": {"on_each_member's_sign": {"agree": 2, "disagree": 0, "too_close_to_tell": 1}, "on_each_pair's_order": {"agree": 3, "disagree": 0}, "mean_difference": -0.533, "mean_absolute_difference_as_percent_of_the_mean_size": 20.9, "mean_absolute_difference_in_changes_between_members_as_percent_of_their_mean_size": 52.1}}}, {"quantity": "the polarisation that reverses by the tetragonal structure, in μC/cm²", "methods_and_checks": ["DFT, from structures that the learned potential PET-MAD proposed. Each semilocal functional has its own relaxations, and any other method is a single point on those of r²SCAN+rVV10. A film is a bulk cell, strained from its own composition's stress-free polar phase. The nearest checks against measurements follow, for r²SCAN+rVV10. The polarisation by the tetragonal route, against spontaneous ones inferred from Y-doped HfO2 films: 12% off on 3 values (mark 20%). This met our marks. That polarisation, against √3 times the remanent one of (111) HfO2 films with Ce, Y or Zr: 2.1 times as large on 5 values (mark 20%); the changes are 46% off; 2 of 2 go the right way. This missed our marks. A remanent value counts only the part of a film that is polar and switches."], "members": [{"member": "-2%", "r²SCAN+rVV10": 59.4, "r²SCAN": 57.5, "PBEsol": 59.5, "LDA": 61.1}, {"member": "0%", "r²SCAN+rVV10": 52.2, "r²SCAN": 49.6, "PBEsol": 52.8, "LDA": 55.4}, {"member": "2%", "r²SCAN": 39.0, "PBEsol": 43.7, "LDA": 48.0}]}, {"quantity": "the polarisation that reverses across the cation planes, in μC/cm²", "methods_and_checks": ["DFT, from structures that the learned potential PET-MAD proposed. Each semilocal functional has its own relaxations, and any other method is a single point on those of r²SCAN+rVV10. A film is a bulk cell, strained from its own composition's stress-free polar phase. The nearest checks against measurements follow, for r²SCAN+rVV10. The polarisation by the tetragonal route, against spontaneous ones inferred from Y-doped HfO2 films: 12% off on 3 values (mark 20%). This met our marks. That polarisation, against √3 times the remanent one of (111) HfO2 films with Ce, Y or Zr: 2.1 times as large on 5 values (mark 20%); the changes are 46% off; 2 of 2 go the right way. This missed our marks. A remanent value counts only the part of a film that is polar and switches."], "members": [{"member": "-2%", "r²SCAN+rVV10": 66.7, "r²SCAN": 67.8, "PBEsol": 66.8, "LDA": 67.3}, {"member": "0%", "r²SCAN+rVV10": 69.0, "r²SCAN": 70.8, "PBEsol": 68.6, "LDA": 68.0}, {"member": "2%", "r²SCAN+rVV10": 74.1, "r²SCAN": 77.1, "PBEsol": 73.2, "LDA": 70.7}], "agreement": {"margin": 0.3, "all methods": {"on_each_member's_sign": {"agree": 3, "disagree": 0}, "on_each_pair's_order": {"agree": 3, "disagree": 0}}, "r²SCAN against r²SCAN+rVV10": {"on_each_member's_sign": {"agree": 3, "disagree": 0}, "on_each_pair's_order": {"agree": 3, "disagree": 0}, "mean_difference": 1.97, "mean_absolute_difference_as_percent_of_the_mean_size": 2.8, "mean_absolute_difference_in_changes_between_members_as_percent_of_their_mean_size": 25.7}, "PBEsol against r²SCAN+rVV10": {"on_each_member's_sign": {"agree": 3, "disagree": 0}, "on_each_pair's_order": {"agree": 3, "disagree": 0}, "mean_difference": -0.4, "mean_absolute_difference_as_percent_of_the_mean_size": 0.7, "mean_absolute_difference_in_changes_between_members_as_percent_of_their_mean_size": 13.5}, "LDA against r²SCAN+rVV10": {"on_each_member's_sign": {"agree": 3, "disagree": 0}, "on_each_pair's_order": {"agree": 3, "disagree": 0}, "mean_difference": -1.27, "mean_absolute_difference_as_percent_of_the_mean_size": 2.4, "mean_absolute_difference_in_changes_between_members_as_percent_of_their_mean_size": 54.1}}}]}